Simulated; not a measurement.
{"formula": "Ba3WO6", "space_group": "P-1", "property": "Seebeck coefficient against doping and temperature", "of": {"carriers": "electrons"}, "method": {"name": "Boltzmann equation at a constant relaxation time, on r²SCAN's bands with spin–orbit coupling", "program": "The DFT code and BoltzTraP2 26.3.1", "known_error": "In our only tests with gaps over 1 eV in r²SCAN, on three oxides and TiCoSb, whose gaps reach 2.2 eV, it fell short of all 14 measured coefficients, typically by a third. Our checks add no k-points between the lines that a note describes, so a value can occasionally be off by several times what they show, above all where many bands cross near an edge, as in a supercell."}, "notes": ["Each mass is that of one parabolic band with as many electrons and the same conductivity or Seebeck coefficient.", "The values without an axis are for grains of all orientations side by side. In so low a symmetry the axes are the conductivity's principal ones, which are found anew at each doping and temperature.", "While one sign of carrier conducts, the coefficient depends on how the relaxation time changes with energy, and not on its length. The second set of values has scattering in proportion to the density of states, which in doped crystals missed measurements by more, nearly always falling short, and sometimes had the wrong sign.", "The highest power factor is sought among the dopings of 10¹⁷ to 10²¹ per cm³ that give the coefficient the carriers' own sign, and leave the Fermi level within 0.5 eV of the gap.", "Doping only moves the Fermi level in the static crystal's bands, which is crude at 10²¹ per cm³. Phonon drag and polarons are left out, and whether the crystal can be so doped or so heated isn't calculated.", "The remaining notes are on the crystal's structure and ground state.", "In a wide-gap oxide of Ti, V, Nb, Ta, Mo or W, the gap in r²SCAN is typically 0 to 15% below the measured edge of absorption, by our tests."], "structure": {"cell": {"a": 6.063, "b": 6.541, "c": 8.785, "alpha": 86.46, "beta": 90.06, "gamma": 89.73}, "sites": [["Ba", "2i", 0.2462, 0.2945, 0.2423], ["Ba", "2i", 0.2461, 0.7775, 0.4989], ["Ba", "2i", 0.2488, 0.8219, 0.0348], ["W", "2i", 0.2542, 0.2224, 0.7358], ["O", "2i", 0.0043, 0.0321, 0.729], ["O", "2i", 0.0692, 0.4481, 0.686], ["O", "2i", 0.1975, 0.2331, 0.9531], ["O", "2i", 0.3076, 0.1777, 0.5255], ["O", "2i", 0.4428, 0.9771, 0.7911], ["O", "2i", 0.4831, 0.6198, 0.257]], "relaxed_in": "r²SCAN", "starting_structure": "a calculated one from the Alexandria database"}, "values": {"net_doping_per_cm3": [1e+18, 1e+19, 1e+20, 1e+21], "seebeck_coefficient_microvolt_per_K": {"300 K": [-563, -367, -184, -58], "600 K": [-663, -465, -272, -108], "900 K": [-717, -519, -323, -141]}, "seebeck_coefficient_with_scattering_by_density_of_states_microvolt_per_K": {"300 K": [-490, -296, -130, -9], "600 K": [-593, -395, -204, -40], "900 K": [-648, -449, -254, -73]}, "seebeck_coefficient_by_axis_microvolt_per_K": {"best conducting": {"300 K": [-562, -366, -183, -54], "600 K": [-659, -461, -267, -100], "900 K": [-710, -512, -316, -132]}, "second": {"300 K": [-554, -358, -178, -58], "600 K": [-659, -461, -269, -111], "900 K": [-719, -521, -325, -147]}, "third": {"300 K": [-579, -382, -195, -66], "600 K": [-676, -478, -284, -118], "900 K": [-728, -530, -333, -148]}}, "conductivity_over_relaxation_time_1e18_per_ohm_m_s": {"300 K": [0.027, 0.27, 2.6, 22], "600 K": [0.024, 0.24, 2.3, 19], "900 K": [0.019, 0.19, 1.9, 16]}, "conductivity_over_relaxation_time_by_axis_1e18_per_ohm_m_s": {"best conducting": {"300 K": [0.038, 0.38, 3.7, 30], "600 K": [0.033, 0.33, 3.2, 25], "900 K": [0.026, 0.26, 2.5, 20]}, "second": {"300 K": [0.027, 0.27, 2.5, 20], "600 K": [0.023, 0.23, 2.2, 18], "900 K": [0.018, 0.18, 1.8, 15]}, "third": {"300 K": [0.016, 0.16, 1.6, 15], "600 K": [0.016, 0.16, 1.6, 14], "900 K": [0.014, 0.14, 1.3, 12]}}, "fermi_level_above_the_conduction_band_bottom_eV": {"300 K": [-0.1, -0.04, 0.03, 0.19], "600 K": [-0.26, -0.14, -0.02, 0.16], "900 K": [-0.46, -0.28, -0.1, 0.12]}, "conductivity_mass_in_electron_masses": {"300 K": [1.0, 1.0, 1.1, 1.3], "600 K": [1.2, 1.2, 1.2, 1.5], "900 K": [1.5, 1.5, 1.5, 1.8]}, "seebeck_mass_in_electron_masses": {"300 K": [1.7, 1.7, 1.8, 2.0], "600 K": [1.9, 1.9, 1.9, 2.0], "900 K": [1.9, 1.9, 1.9, 1.9]}, "highest_power_factor_over_relaxation_time_1e10_W_per_m_K2_s": {"300 K": 9.5, "600 K": 24, "900 K": 33}, "doping_at_that_power_factor_per_cm3": {"300 K": 2e+20, "600 K": 5e+20, "900 K": 7e+20}, "seebeck_coefficient_at_that_power_factor_microvolt_per_K": {"300 K": -132, "600 K": -150, "900 K": -172}, "gap_of_these_bands_eV": 3.28}, "ground_state": {"method": "r²SCAN", "program": "dft", "energy_above_hull_meV_per_atom": 37, "magnetic_order": "none"}, "notes_on_the_results": {"notes": ["The bands have a gap of 3.28 eV, against a gap of 3.30 eV without spin–orbit coupling.", "Within 0.3 eV of their bottom, the conduction bands have minima at Γ (one valley), at the zone-boundary point k = (0.5, 0.5, 0) (one valley, 0.02 eV higher), at the zone-boundary point k = (0.5, 0.5, 0) (one valley, 0.18 eV higher), at the zone-boundary point k = (0, 0, 0.5) (one valley, 0.21 eV higher) and further off at other points. Here k is in the reciprocal axes of the conventional cell. Valleys with a barrier of under 15 meV between them count as one. Where two bands cross, the interpolation can make the crossing look like a valley.", "The sums count the calculated bands' states within 1.2 eV of the band edges, with BoltzTraP2's limit on the Fermi function's argument (fd._FD_XMAX) set to 60. For the second set, our script finds the mean squared velocity at each energy in bins of 0.005 meV, on up to eight randomly shifted k-meshes.", "BoltzTraP2 interpolated the bands from 844 k-points that symmetry leaves distinct, and misses further points near the edges by about 1 meV. The crystal's lattice planes lie up to 8.8 Å apart, so each k-point near a band edge was put on a line of 12 across the zone, at right angles to those planes. As a check, the sums were repeated with lines of half as many, and with a Fourier series that is smoother from one line to the next, each time with other random shifts. That changes the given tables of Seebeck coefficients and conductivities by 2% or less, with a coefficient's size taken as at least 86 μV/K and at most 500.", "The remaining notes are on the crystal's structure and ground state.", "The crystal lies 37 meV per atom above another structure of this formula, one built by analogy with a form of Sr₃WO₆, in space group P1."]}, "run_times": {"this_property": ["r²SCAN+SOC single point with band energies, 4 runs (20 atoms, 32 k-points): from 39 s (bands at 20 k-points) to 94 s (bands at 122 k-points) on 16 vCPUs, summing to 4.4 min.", "r²SCAN+SOC single point with band energies, 3 runs (20 atoms, 32 k-points): from 3.5 min to 8.8 min (both of those: bands at 190 k-points) on 16 vCPUs (Intel Xeon), summing to 17 min.", "BoltzTraP2, band interpolation and Boltzmann transport, 3 runs (20 atoms, 23 bands): from 37 s (439 irreducible k-points) to 41 s (844 irreducible k-points) on 4 vCPUs (Intel Xeon), summing to 2.0 min.", "BoltzTraP2, band interpolation and search for valleys (20 atoms, 23 bands, 279 irreducible k-points): 5 s on 4 vCPUs (AMD EPYC).", "Together these used 5.8 vCPU-hours."]}}